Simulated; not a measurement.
{"material": "amorphous Zr₀.₇Ta₀.₃O₂.₁₅ on 4H-SiC", "family": "amorphous insulators on GaN and silicon carbide", "design": {"channel": "4H-SiC", "host": "Zr", "guest": "Ta", "share": 0.3, "nitrogen": 0}, "what": "one periodic stack of partly crystallised Zr₀.₇Ta₀.₃O₂.₁₅ and 4H-SiC(0001), with two interfaces", "formula": "Ta8Zr19C120H24O70Si120", "method": "Quenched from the melt with the learned potential PET-MAD, and partly relaxed in r²SCAN with the channel's inner planes held. The barriers use this stack's line-up, HSE06 edges for the channel, and dielectric-dependent PBE0 edges for the vibrating glass. The channel is two mirrored halves, whose backs are capped with hydrogen and face each other across a gap.", "check_against_measurements": {"summary": "Barriers for holes were compared with 18 photoemission values from three groups, mostly of simple oxides on GaN. A change of insulator within one group's values was 0.63 eV off, against 1.03 eV for predicting no change, but among the metal oxides alone it was hardly better than predicting no change. Barriers for electrons failed the same check (1.6 eV off, no better than no change), and oxynitrides, the interface's own dipole and the other properties are unchecked.", "properties": {"barrier for holes": {"bar": "missed, with an error in a change of 0.63 eV, where 0.5 was allowed and predicting no change gives 1.03", "least_change_taken_as_resolved": "0.65 eV"}}, "failed": {"barrier for electrons": "an error in a change of 1.63 eV, against a bar of 0.50 and 1.60 for predicting no change"}}, "known_limit": "Against 12 measured cases on GaN and SiC, ten of this method's conduction edges were within about 0.8 eV, as often high as low. MgO's was about 3 eV too low, and that of an oxide of Al and Ti 1.5 eV too high. So a change in the barrier for electrons between insulators was no better than predicting none.", "caveats": ["By our own rule, a cell is partly crystallised if its cations' strongest Bragg peak is over half a perfect crystal's. Glassy ones have 0.15 to 0.4 of it, and some lie between.", "The hybrid's gaps of these glasses can miss those of real films by about 2 eV either way. Silica's is 9.9 eV against a measured 8.9 (Afanas'ev and Stesmans, 2000), and MgO's barriers on GaN are 2.3 eV for holes and 0.1 for electrons, against a measured 1.2 and 2.8 (Supardan and colleagues, 2019)."], "quench_ps": 13.8, "partly_crystallised": true, "strongest_bragg_peak_of_the_cations": 0.514, "barriers_ev": {"electrons": 0.399, "holes": 2.082}, "r2scan_gap_at_one_k_point_ev": 2.693, "largest_force_left_ev_angstrom": 0.062, "structure_from_learned_potential": {"lattice_angstrom": [[9.228, 5.328, 0.0], [-9.228, 5.328, 0.0], [0.0, 0.0, 43.553]], "sites_fractional": [["Si", 0.0015, 0.5051, 0.6301], ["Si", 0.1681, 0.834, 0.6299], ["Si", 0.0007, 0.0019, 0.6281], ["Si", 0.1693, 0.337, 0.6284], ["Si", 0.3311, 0.6664, 0.6308], ["Si", 0.3295, 0.1661, 0.6263], ["Si", 0.4995, 0.5057, 0.6308], ["Si", 0.6706, 0.8383, 0.6303], ["Si", 0.4991, 0.0053, 0.6306], ["Si", 0.6647, 0.3342, 0.6298], ["Si", 0.8311, 0.667, 0.6302], ["Si", 0.8372, 0.1683, 0.63], ["C", 0.1674, 0.668, 0.6149], ["C", 0.3331, 1.0, 0.6141], ["C", 0.165, 0.1686, 0.6136], ["C", 0.3352, 0.504, 0.6148], ["C", 0.5002, 0.8363, 0.6174], ["C", 0.4997, 0.337, 0.6155], ["C", 0.6669, 0.6695, 0.6155], ["C", 0.834, 0.0021, 0.6143], ["C", 0.6683, 0.1687, 0.6161], ["C", 0.8322, 0.5009, 0.6156], ["C", 0.9998, 0.8329, 0.6159], ["C", 0.0009, 0.3371, 0.6157], ["Si", 0.1669, 0.6666, 0.5717], ["Si", 0.3333, 0.9993, 0.5712], ["Si", 0.166, 0.167, 0.5708], ["Si", 0.334, 0.5011, 0.5716], ["Si", 0.4998, 0.8338, 0.5725], ["Si", 0.5004, 0.3347, 0.5717], ["Si", 0.6666, 0.6671, 0.5719], ["Si", 0.8331, 0.0002, 0.5714], ["Si", 0.6669, 0.1669, 0.572], ["Si", 0.8331, 0.5001, 0.5719], ["Si", 0.9997, 0.8328, 0.5719], ["Si", 1.0, 0.3341, 0.5718], ["C", 0.1667, 0.5, 0.5571], ["C", 0.3333, 0.8333, 0.5571], ["C", 0.1667, 1.0, 0.5571], ["C", 0.3333, 0.3333, 0.5571], ["C", 0.5, 0.6667, 0.5571], ["C", 0.5, 0.1667, 0.5571], ["C", 0.6667, 0.5, 0.5571], ["C", 0.8333, 0.8333, 0.5571], ["C", 0.6667, 1.0, 0.5571], ["C", 0.8333, 0.3333, 0.5571], ["C", 0.0, 0.6667, 0.5571], ["C", 0.0, 0.1667, 0.5571], ["Si", 0.1667, 0.5, 0.5136], ["Si", 0.3333, 0.8333, 0.5136], ["Si", 0.1667, 1.0, 0.5136], ["Si", 0.3333, 0.3333, 0.5136], ["Si", 0.5, 0.6667, 0.5136], ["Si", 0.5, 0.1667, 0.5136], ["Si", 0.6667, 0.5, 0.5136], ["Si", 0.8333, 0.8333, 0.5136], ["Si", 0.6667, 1.0, 0.5136], ["Si", 0.8333, 0.3333, 0.5136], ["Si", 0.0, 0.6667, 0.5136], ["Si", 0.0, 0.1667, 0.5136], ["C", 0.1667, 0.6667, 0.4991], ["C", 0.3333, 0.0, 0.4991], ["C", 0.1667, 0.1667, 0.4991], ["C", 0.3333, 0.5, 0.4991], ["C", 0.5, 0.8333, 0.4991], ["C", 0.5, 0.3333, 0.4991], ["C", 0.6667, 0.6667, 0.4991], ["C", 0.8333, 0.0, 0.4991], ["C", 0.6667, 0.1667, 0.4991], ["C", 0.8333, 0.5, 0.4991], ["C", 0.0, 0.8333, 0.4991], ["C", 0.0, 0.3333, 0.4991], ["Si", 0.1667, 0.6667, 0.4558], ["Si", 0.3333, 0.0, 0.4558], ["Si", 0.1667, 0.1667, 0.4558], ["Si", 0.3333, 0.5, 0.4558], ["Si", 0.5, 0.8333, 0.4558], ["Si", 0.5, 0.3333, 0.4558], ["Si", 0.6667, 0.6667, 0.4558], ["Si", 0.8333, 0.0, 0.4558], ["Si", 0.6667, 0.1667, 0.4558], ["Si", 0.8333, 0.5, 0.4558], ["Si", 0.0, 0.8333, 0.4558], ["Si", 0.0, 0.3333, 0.4558], ["C", 1.0, 0.5, 0.4415], ["C", 0.1667, 0.8333, 0.4415], ["C", 0.0, 0.0, 0.4415], ["C", 0.1667, 0.3333, 0.4415], ["C", 0.3333, 0.6667, 0.4415], ["C", 0.3333, 0.1667, 0.4415], ["C", 0.5, 0.5, 0.4415], ["C", 0.6667, 0.8333, 0.4415], ["C", 0.5, 1.0, 0.4415], ["C", 0.6667, 0.3333, 0.4415], ["C", 0.8333, 0.6667, 0.4415], ["C", 0.8333, 0.1667, 0.4415], ["Si", 1.0, 0.5, 0.398], ["Si", 0.1667, 0.8333, 0.398], ["Si", 0.0, 0.0, 0.398], ["Si", 0.1667, 0.3333, 0.398], ["Si", 0.3333, 0.6667, 0.398], ["Si", 0.3333, 0.1667, 0.398], ["Si", 0.5, 0.5, 0.398], ["Si", 0.6667, 0.8333, 0.398], ["Si", 0.5, 1.0, 0.398], ["Si", 0.6667, 0.3333, 0.398], ["Si", 0.8333, 0.6667, 0.398], ["Si", 0.8333, 0.1667, 0.398], ["C", 0.1667, 0.6667, 0.3835], ["C", 0.3333, 0.0, 0.3835], ["C", 0.1667, 0.1667, 0.3835], ["C", 0.3333, 0.5, 0.3835], ["C", 0.5, 0.8333, 0.3835], ["C", 0.5, 0.3333, 0.3835], ["C", 0.6667, 0.6667, 0.3835], ["C", 0.8333, 0.0, 0.3835], ["C", 0.6667, 0.1667, 0.3835], ["C", 0.8333, 0.5, 0.3835], ["C", 0.0, 0.8333, 0.3835], ["C", 0.0, 0.3333, 0.3835], ["H", 0.1667, 0.6667, 0.3589], ["H", 0.3333, 0.0, 0.3589], ["H", 0.1667, 0.1667, 0.3589], ["H", 0.3333, 0.5, 0.3589], ["H", 0.5, 0.8333, 0.3589], ["H", 0.5, 0.3333, 0.3589], ["H", 0.6667, 0.6667, 0.3589], ["H", 0.8333, 0.0, 0.3589], ["H", 0.6667, 0.1667, 0.3589], ["H", 0.8333, 0.5, 0.3589], ["H", 0.0, 0.8333, 0.3589], ["H", 0.0, 0.3333, 0.3589], ["Si", 0.0019, 0.4999, 0.0002], ["Si", 0.1715, 0.8371, 0.9992], ["Si", 0.9998, 0.9989, 0.9998], ["Si", 0.1669, 0.3356, 0.9978], ["Si", 0.3378, 0.669, 0.9996], ["Si", 0.3366, 0.1682, 0.9997], ["Si", 0.5039, 0.5002, 0.9998], ["Si", 0.6667, 0.8322, 1.0], ["Si", 0.5046, 0.0024, 0.0002], ["Si", 0.6715, 0.3334, 0.9995], ["Si", 0.8362, 0.6662, 0.9998], ["Si", 0.8347, 0.1661, 0.0024], ["C", 0.1697, 0.6684, 0.0137], ["C", 0.3366, 0.0011, 0.0142], ["C", 0.1678, 0.1683, 0.013], ["C", 0.3354, 0.5005, 0.0133], ["C", 0.5024, 0.8349, 0.0145], ["C", 0.5037, 0.3338, 0.0142], ["C", 0.6698, 0.6675, 0.0142], ["C", 0.8335, 0.9981, 0.0149], ["C", 0.6681, 0.1677, 0.0152], ["C", 0.8355, 0.5002, 0.0145], ["C", 0.0029, 0.8334, 0.014], ["C", 0.0023, 0.3343, 0.0146], ["Si", 0.1673, 0.6672, 0.0574], ["Si", 0.3337, 1.0, 0.0576], ["Si", 0.1668, 0.1673, 0.057], ["Si", 0.3334, 0.4998, 0.0572], ["Si", 0.5004, 0.8336, 0.0578], ["Si", 0.5008, 0.3334, 0.0575], ["Si", 0.6673, 0.6669, 0.0576], ["Si", 0.8332, 0.9992, 0.058], ["Si", 0.6664, 0.167, 0.0581], ["Si", 0.8335, 0.4999, 0.0577], ["Si", 0.0006, 0.8332, 0.0575], ["Si", 0.0008, 0.3338, 0.0578], ["C", 0.1667, 0.5, 0.0721], ["C", 0.3333, 0.8333, 0.0721], ["C", 0.1667, 1.0, 0.0721], ["C", 0.3333, 0.3333, 0.0721], ["C", 0.5, 0.6667, 0.0721], ["C", 0.5, 0.1667, 0.0721], ["C", 0.6667, 0.5, 0.0721], ["C", 0.8333, 0.8333, 0.0721], ["C", 0.6667, 1.0, 0.0721], ["C", 0.8333, 0.3333, 0.0721], ["C", 0.0, 0.6667, 0.0721], ["C", 0.0, 0.1667, 0.0721], ["Si", 0.1667, 0.5, 0.1156], ["Si", 0.3333, 0.8333, 0.1156], ["Si", 0.1667, 1.0, 0.1156], ["Si", 0.3333, 0.3333, 0.1156], ["Si", 0.5, 0.6667, 0.1156], ["Si", 0.5, 0.1667, 0.1156], ["Si", 0.6667, 0.5, 0.1156], ["Si", 0.8333, 0.8333, 0.1156], ["Si", 0.6667, 1.0, 0.1156], ["Si", 0.8333, 0.3333, 0.1156], ["Si", 0.0, 0.6667, 0.1156], ["Si", 0.0, 0.1667, 0.1156], ["C", 0.1667, 0.6667, 0.1301], ["C", 0.3333, 0.0, 0.1301], ["C", 0.1667, 0.1667, 0.1301], ["C", 0.3333, 0.5, 0.1301], ["C", 0.5, 0.8333, 0.1301], ["C", 0.5, 0.3333, 0.1301], ["C", 0.6667, 0.6667, 0.1301], ["C", 0.8333, 0.0, 0.1301], ["C", 0.6667, 0.1667, 0.1301], ["C", 0.8333, 0.5, 0.1301], ["C", 0.0, 0.8333, 0.1301], ["C", 0.0, 0.3333, 0.1301], ["Si", 0.1667, 0.6667, 0.1734], ["Si", 0.3333, 0.0, 0.1734], ["Si", 0.1667, 0.1667, 0.1734], ["Si", 0.3333, 0.5, 0.1734], ["Si", 0.5, 0.8333, 0.1734], ["Si", 0.5, 0.3333, 0.1734], ["Si", 0.6667, 0.6667, 0.1734], ["Si", 0.8333, 0.0, 0.1734], ["Si", 0.6667, 0.1667, 0.1734], ["Si", 0.8333, 0.5, 0.1734], ["Si", 0.0, 0.8333, 0.1734], ["Si", 0.0, 0.3333, 0.1734], ["C", 1.0, 0.5, 0.1878], ["C", 0.1667, 0.8333, 0.1878], ["C", 0.0, 0.0, 0.1878], ["C", 0.1667, 0.3333, 0.1878], ["C", 0.3333, 0.6667, 0.1878], ["C", 0.3333, 0.1667, 0.1878], ["C", 0.5, 0.5, 0.1878], ["C", 0.6667, 0.8333, 0.1878], ["C", 0.5, 1.0, 0.1878], ["C", 0.6667, 0.3333, 0.1878], ["C", 0.8333, 0.6667, 0.1878], ["C", 0.8333, 0.1667, 0.1878], ["Si", 1.0, 0.5, 0.2312], ["Si", 0.1667, 0.8333, 0.2312], ["Si", 0.0, 0.0, 0.2312], ["Si", 0.1667, 0.3333, 0.2312], ["Si", 0.3333, 0.6667, 0.2312], ["Si", 0.3333, 0.1667, 0.2312], ["Si", 0.5, 0.5, 0.2312], ["Si", 0.6667, 0.8333, 0.2312], ["Si", 0.5, 1.0, 0.2312], ["Si", 0.6667, 0.3333, 0.2312], ["Si", 0.8333, 0.6667, 0.2312], ["Si", 0.8333, 0.1667, 0.2312], ["C", 0.1667, 0.6667, 0.2457], ["C", 0.3333, 0.0, 0.2457], ["C", 0.1667, 0.1667, 0.2457], ["C", 0.3333, 0.5, 0.2457], ["C", 0.5, 0.8333, 0.2457], ["C", 0.5, 0.3333, 0.2457], ["C", 0.6667, 0.6667, 0.2457], ["C", 0.8333, 0.0, 0.2457], ["C", 0.6667, 0.1667, 0.2457], ["C", 0.8333, 0.5, 0.2457], ["C", 0.0, 0.8333, 0.2457], ["C", 0.0, 0.3333, 0.2457], ["H", 0.1667, 0.6667, 0.2703], ["H", 0.3333, 0.0, 0.2703], ["H", 0.1667, 0.1667, 0.2703], ["H", 0.3333, 0.5, 0.2703], ["H", 0.5, 0.8333, 0.2703], ["H", 0.5, 0.3333, 0.2703], ["H", 0.6667, 0.6667, 0.2703], ["H", 0.8333, 0.0, 0.2703], ["H", 0.6667, 0.1667, 0.2703], ["H", 0.8333, 0.5, 0.2703], ["H", 0.0, 0.8333, 0.2703], ["H", 0.0, 0.3333, 0.2703], ["Zr", 0.8243, 0.4884, 0.6958], ["O", 0.6828, 0.3327, 0.9613], ["O", 0.6954, 0.536, 0.723], ["O", 0.8603, 0.8808, 0.7202], ["O", 0.9428, 0.5524, 0.7863], ["O", 0.657, 0.6505, 0.8486], ["O", 0.4011, 0.3033, 0.7101], ["O", 0.2677, 0.0841, 0.8934], ["O", 0.3434, 0.1623, 0.9626], ["O", 0.1578, 0.3458, 0.9606], ["Zr", 0.6486, 0.4828, 0.9319], ["Zr", 0.3462, 0.6243, 0.7634], ["Zr", 0.8389, 0.67, 0.8736], ["O", 0.3387, 0.417, 0.757], ["O", 0.3151, 0.004, 0.7209], ["O", 0.1807, 0.5175, 0.7256], ["O", 0.9465, 0.0357, 0.8953], ["O", 0.6582, 0.8264, 0.9619], ["O", 0.8742, 0.7733, 0.8025], ["Zr", 0.2107, 0.7145, 0.6993], ["O", 0.658, 0.332, 0.6683], ["Zr", 0.6615, 0.6885, 0.699], ["O", 0.3502, 0.7937, 0.736], ["O", 0.9701, 0.3104, 0.8343], ["O", 0.4808, 0.6247, 0.7236], ["Ta", 0.7031, 0.1632, 0.7479], ["Ta", 0.6526, 0.6787, 0.8044], ["O", 0.7596, 0.0555, 0.7257], ["Zr", 0.2912, 0.4148, 0.7039], ["O", 0.8387, 0.6589, 0.9617], ["Zr", 0.3266, 0.9425, 0.767], ["Zr", 0.1147, 0.2813, 0.8124], ["O", 0.4535, 0.669, 0.8994], ["O", 0.3172, 0.6576, 0.6687], ["O", 0.177, 0.8434, 0.9609], ["O", 0.2307, 0.7383, 0.7873], ["O", 0.0754, 0.204, 0.7166], ["O", 0.9925, 0.826, 0.9079], ["O", 0.0013, 0.01, 0.6654], ["Zr", 0.3631, 0.0445, 0.9297], ["O", 0.9992, 0.5219, 0.6679], ["O", 0.8257, 0.1624, 0.9653], ["Zr", 0.924, 0.9245, 0.7665], ["O", 0.3681, 0.8687, 0.9128], ["Ta", 0.9163, 0.0671, 0.6968], ["Zr", 0.0635, 0.7625, 0.8086], ["O", 0.6879, 0.8439, 0.668], ["O", 0.127, 0.5923, 0.909], ["O", 0.8516, 0.1611, 0.6675], ["O", 0.5502, 0.0339, 0.772], ["O", 0.6749, 0.9759, 0.9166], ["O", 0.8402, 0.2861, 0.7781], ["O", 0.3542, 0.6831, 0.9619], ["O", 0.3558, 0.362, 0.8319], ["Zr", 0.0968, 0.4021, 0.9211], ["O", 0.1024, 0.8923, 0.7704], ["O", 0.5199, 0.4992, 0.9627], ["O", 0.1266, 0.1254, 0.8404], ["O", 0.2229, 0.3872, 0.8896], ["O", 0.5612, 0.1802, 0.9128], ["O", 0.8673, 0.3514, 0.7239], ["O", 0.1402, 0.4541, 0.7824], ["Zr", 0.837, 0.8873, 0.9294], ["O", 0.8818, 0.2826, 0.9095], ["O", 0.8145, 0.6516, 0.6686], ["O", 0.4113, 0.1974, 0.7772], ["O", 0.9798, 0.9853, 0.9628], ["Ta", 0.715, 0.1649, 0.9309], ["O", 0.1768, 0.8289, 0.6672], ["O", 0.0158, 0.6266, 0.7259], ["Ta", 0.4387, 0.1442, 0.6942], ["O", 0.461, 0.6504, 0.8024], ["O", 0.6246, 0.5087, 0.7874], ["Ta", 0.0879, 0.0123, 0.8751], ["Zr", 0.4211, 0.491, 0.872], ["O", 0.5163, 0.4113, 0.8953], ["O", 0.9029, 0.5676, 0.8428], ["O", 0.0277, 0.8384, 0.8518], ["Zr", 0.8346, 0.3798, 0.8213], ["O", 0.5924, 0.2367, 0.7274], ["O", 0.1834, 0.3439, 0.6654], ["O", 0.5141, 0.0081, 0.962], ["O", 0.2907, 0.9805, 0.8167], ["Ta", 0.4812, 0.8004, 0.9292], ["Zr", 0.0256, 0.668, 0.933], ["Zr", 0.5044, 0.3837, 0.7512], ["O", 0.713, 0.6902, 0.9103], ["Ta", 0.0077, 0.4755, 0.7538], ["O", 0.6207, 0.2695, 0.8296], ["Zr", 0.4088, 0.1957, 0.8223], ["O", 0.4921, 0.029, 0.6684], ["O", 0.0059, 0.1209, 0.7842], ["O", 0.4994, 0.5243, 0.6688], ["O", 0.3202, 0.1526, 0.6634], ["O", 0.0054, 0.5059, 0.9626], ["O", 0.709, 0.8334, 0.7758], ["O", 0.837, 0.5346, 0.9065]]}, "structure_after_r2scan": {"lattice_angstrom": [[9.228, 5.328, 0.0], [-9.228, 5.328, 0.0], [0.0, 0.0, 43.553]], "sites_fractional": [["Si", 0.998, 0.5021, 0.6299], ["Si", 0.1661, 0.8325, 0.6295], ["Si", 0.998, 0.0001, 0.6287], ["Si", 0.166, 0.3328, 0.6296], ["Si", 0.3278, 0.6622, 0.6306], ["Si", 0.3266, 0.1637, 0.6263], ["Si", 0.4969, 0.5034, 0.6294], ["Si", 0.6695, 0.8373, 0.6297], ["Si", 0.4967, 0.004, 0.6305], ["Si", 0.6616, 0.331, 0.6291], ["Si", 0.8289, 0.6634, 0.6302], ["Si", 0.8341, 0.1662, 0.6296], ["C", 0.165, 0.6659, 0.6149], ["C", 0.3309, 0.9984, 0.6139], ["C", 0.1623, 0.1662, 0.6139], ["C", 0.331, 0.5, 0.6147], ["C", 0.4977, 0.8339, 0.6178], ["C", 0.497, 0.3346, 0.6152], ["C", 0.6656, 0.6681, 0.6153], ["C", 0.8324, 0.0008, 0.614], ["C", 0.666, 0.1665, 0.6156], ["C", 0.8296, 0.4981, 0.6153], ["C", 0.9974, 0.8312, 0.6161], ["C", 0.9994, 0.3352, 0.616], ["Si", 0.1665, 0.6662, 0.5717], ["Si", 0.3329, 0.999, 0.5712], ["Si", 0.1654, 0.1666, 0.571], ["Si", 0.3328, 0.5, 0.5716], ["Si", 0.4993, 0.8334, 0.5725], ["Si", 0.4998, 0.3341, 0.5715], ["Si", 0.6666, 0.667, 0.5717], ["Si", 0.8331, 0.0001, 0.5713], ["Si", 0.6666, 0.1664, 0.5718], ["Si", 0.8327, 0.4995, 0.5717], ["Si", 0.9993, 0.8326, 0.572], ["Si", 0.0, 0.3339, 0.572], ["C", 0.1667, 0.5, 0.5571], ["C", 0.3333, 0.8333, 0.5571], ["C", 0.1667, 1.0, 0.5571], ["C", 0.3333, 0.3333, 0.5571], ["C", 0.5, 0.6667, 0.5571], ["C", 0.5, 0.1667, 0.5571], ["C", 0.6667, 0.5, 0.5571], ["C", 0.8333, 0.8333, 0.5571], ["C", 0.6667, 1.0, 0.5571], ["C", 0.8333, 0.3333, 0.5571], ["C", 0.0, 0.6667, 0.5571], ["C", 0.0, 0.1667, 0.5571], ["Si", 0.1667, 0.5, 0.5136], ["Si", 0.3333, 0.8333, 0.5136], ["Si", 0.1667, 1.0, 0.5136], ["Si", 0.3333, 0.3333, 0.5136], ["Si", 0.5, 0.6667, 0.5136], ["Si", 0.5, 0.1667, 0.5136], ["Si", 0.6667, 0.5, 0.5136], ["Si", 0.8333, 0.8333, 0.5136], ["Si", 0.6667, 1.0, 0.5136], ["Si", 0.8333, 0.3333, 0.5136], ["Si", 0.0, 0.6667, 0.5136], ["Si", 0.0, 0.1667, 0.5136], ["C", 0.1667, 0.6667, 0.4991], ["C", 0.3333, 0.0, 0.4991], ["C", 0.1667, 0.1667, 0.4991], ["C", 0.3333, 0.5, 0.4991], ["C", 0.5, 0.8333, 0.4991], ["C", 0.5, 0.3333, 0.4991], ["C", 0.6667, 0.6667, 0.4991], ["C", 0.8333, 0.0, 0.4991], ["C", 0.6667, 0.1667, 0.4991], ["C", 0.8333, 0.5, 0.4991], ["C", 0.0, 0.8333, 0.4991], ["C", 0.0, 0.3333, 0.4991], ["Si", 0.1667, 0.6667, 0.4558], ["Si", 0.3333, 0.0, 0.4558], ["Si", 0.1667, 0.1667, 0.4558], ["Si", 0.3333, 0.5, 0.4558], ["Si", 0.5, 0.8333, 0.4558], ["Si", 0.5, 0.3333, 0.4558], ["Si", 0.6667, 0.6667, 0.4558], ["Si", 0.8333, 0.0, 0.4558], ["Si", 0.6667, 0.1667, 0.4558], ["Si", 0.8333, 0.5, 0.4558], ["Si", 0.0, 0.8333, 0.4558], ["Si", 0.0, 0.3333, 0.4558], ["C", 1.0, 0.5, 0.4415], ["C", 0.1667, 0.8333, 0.4415], ["C", 0.0, 0.0, 0.4415], ["C", 0.1667, 0.3333, 0.4415], ["C", 0.3333, 0.6667, 0.4415], ["C", 0.3333, 0.1667, 0.4415], ["C", 0.5, 0.5, 0.4415], ["C", 0.6667, 0.8333, 0.4415], ["C", 0.5, 1.0, 0.4415], ["C", 0.6667, 0.3333, 0.4415], ["C", 0.8333, 0.6667, 0.4415], ["C", 0.8333, 0.1667, 0.4415], ["Si", 1.0, 0.5, 0.398], ["Si", 0.1667, 0.8333, 0.398], ["Si", 0.0, 0.0, 0.398], ["Si", 0.1667, 0.3333, 0.398], ["Si", 0.3333, 0.6667, 0.398], ["Si", 0.3333, 0.1667, 0.398], ["Si", 0.5, 0.5, 0.398], ["Si", 0.6667, 0.8333, 0.398], ["Si", 0.5, 1.0, 0.398], ["Si", 0.6667, 0.3333, 0.398], ["Si", 0.8333, 0.6667, 0.398], ["Si", 0.8333, 0.1667, 0.398], ["C", 0.1667, 0.6667, 0.3835], ["C", 0.3333, 0.0, 0.3835], ["C", 0.1667, 0.1667, 0.3835], ["C", 0.3333, 0.5, 0.3835], ["C", 0.5, 0.8333, 0.3835], ["C", 0.5, 0.3333, 0.3835], ["C", 0.6667, 0.6667, 0.3835], ["C", 0.8333, 0.0, 0.3835], ["C", 0.6667, 0.1667, 0.3835], ["C", 0.8333, 0.5, 0.3835], ["C", 0.0, 0.8333, 0.3835], ["C", 0.0, 0.3333, 0.3835], ["H", 0.1667, 0.6667, 0.3589], ["H", 0.3333, 0.0, 0.3589], ["H", 0.1667, 0.1667, 0.3589], ["H", 0.3333, 0.5, 0.3589], ["H", 0.5, 0.8333, 0.3589], ["H", 0.5, 0.3333, 0.3589], ["H", 0.6667, 0.6667, 0.3589], ["H", 0.8333, 0.0, 0.3589], ["H", 0.6667, 0.1667, 0.3589], ["H", 0.8333, 0.5, 0.3589], ["H", 0.0, 0.8333, 0.3589], ["H", 0.0, 0.3333, 0.3589], ["Si", 0.002, 0.4995, 1.0], ["Si", 0.1707, 0.8362, 0.9992], ["Si", 0.999, 0.9979, 0.9995], ["Si", 0.1668, 0.335, 0.9979], ["Si", 0.3376, 0.6682, 0.9996], ["Si", 0.336, 0.1679, 0.9999], ["Si", 0.5037, 0.4994, 0.9995], ["Si", 0.6667, 0.8319, 0.9999], ["Si", 0.5045, 0.0016, 0.0004], ["Si", 0.6713, 0.3328, 0.9996], ["Si", 0.8355, 0.6653, 0.9995], ["Si", 0.8347, 0.166, 0.0024], ["C", 0.1697, 0.6679, 0.0135], ["C", 0.3363, 0.0006, 0.0141], ["C", 0.1671, 0.1673, 0.0128], ["C", 0.3357, 0.5, 0.0131], ["C", 0.5022, 0.8342, 0.0144], ["C", 0.5035, 0.3334, 0.0141], ["C", 0.6694, 0.6671, 0.0139], ["C", 0.8335, 0.9981, 0.0147], ["C", 0.6681, 0.1671, 0.0151], ["C", 0.8356, 0.4999, 0.0143], ["C", 0.0024, 0.8328, 0.0137], ["C", 0.0021, 0.334, 0.0145], ["Si", 0.1672, 0.667, 0.0573], ["Si", 0.3337, 0.9998, 0.0576], ["Si", 0.1665, 0.167, 0.057], ["Si", 0.3335, 0.4997, 0.0571], ["Si", 0.5004, 0.8334, 0.0578], ["Si", 0.5008, 0.3333, 0.0575], ["Si", 0.6673, 0.6667, 0.0575], ["Si", 0.8331, 0.9991, 0.0579], ["Si", 0.6664, 0.1669, 0.0581], ["Si", 0.8335, 0.4998, 0.0576], ["Si", 0.0004, 0.833, 0.0574], ["Si", 0.0007, 0.3337, 0.0578], ["C", 0.1667, 0.5, 0.0721], ["C", 0.3333, 0.8333, 0.0721], ["C", 0.1667, 1.0, 0.0721], ["C", 0.3333, 0.3333, 0.0721], ["C", 0.5, 0.6667, 0.0721], ["C", 0.5, 0.1667, 0.0721], ["C", 0.6667, 0.5, 0.0721], ["C", 0.8333, 0.8333, 0.0721], ["C", 0.6667, 1.0, 0.0721], ["C", 0.8333, 0.3333, 0.0721], ["C", 0.0, 0.6667, 0.0721], ["C", 0.0, 0.1667, 0.0721], ["Si", 0.1667, 0.5, 0.1156], ["Si", 0.3333, 0.8333, 0.1156], ["Si", 0.1667, 1.0, 0.1156], ["Si", 0.3333, 0.3333, 0.1156], ["Si", 0.5, 0.6667, 0.1156], ["Si", 0.5, 0.1667, 0.1156], ["Si", 0.6667, 0.5, 0.1156], ["Si", 0.8333, 0.8333, 0.1156], ["Si", 0.6667, 1.0, 0.1156], ["Si", 0.8333, 0.3333, 0.1156], ["Si", 0.0, 0.6667, 0.1156], ["Si", 0.0, 0.1667, 0.1156], ["C", 0.1667, 0.6667, 0.1301], ["C", 0.3333, 0.0, 0.1301], ["C", 0.1667, 0.1667, 0.1301], ["C", 0.3333, 0.5, 0.1301], ["C", 0.5, 0.8333, 0.1301], ["C", 0.5, 0.3333, 0.1301], ["C", 0.6667, 0.6667, 0.1301], ["C", 0.8333, 0.0, 0.1301], ["C", 0.6667, 0.1667, 0.1301], ["C", 0.8333, 0.5, 0.1301], ["C", 0.0, 0.8333, 0.1301], ["C", 0.0, 0.3333, 0.1301], ["Si", 0.1667, 0.6667, 0.1734], ["Si", 0.3333, 0.0, 0.1734], ["Si", 0.1667, 0.1667, 0.1734], ["Si", 0.3333, 0.5, 0.1734], ["Si", 0.5, 0.8333, 0.1734], ["Si", 0.5, 0.3333, 0.1734], ["Si", 0.6667, 0.6667, 0.1734], ["Si", 0.8333, 0.0, 0.1734], ["Si", 0.6667, 0.1667, 0.1734], ["Si", 0.8333, 0.5, 0.1734], ["Si", 0.0, 0.8333, 0.1734], ["Si", 0.0, 0.3333, 0.1734], ["C", 1.0, 0.5, 0.1878], ["C", 0.1667, 0.8333, 0.1878], ["C", 0.0, 0.0, 0.1878], ["C", 0.1667, 0.3333, 0.1878], ["C", 0.3333, 0.6667, 0.1878], ["C", 0.3333, 0.1667, 0.1878], ["C", 0.5, 0.5, 0.1878], ["C", 0.6667, 0.8333, 0.1878], ["C", 0.5, 1.0, 0.1878], ["C", 0.6667, 0.3333, 0.1878], ["C", 0.8333, 0.6667, 0.1878], ["C", 0.8333, 0.1667, 0.1878], ["Si", 1.0, 0.5, 0.2312], ["Si", 0.1667, 0.8333, 0.2312], ["Si", 0.0, 0.0, 0.2312], ["Si", 0.1667, 0.3333, 0.2312], ["Si", 0.3333, 0.6667, 0.2312], ["Si", 0.3333, 0.1667, 0.2312], ["Si", 0.5, 0.5, 0.2312], ["Si", 0.6667, 0.8333, 0.2312], ["Si", 0.5, 1.0, 0.2312], ["Si", 0.6667, 0.3333, 0.2312], ["Si", 0.8333, 0.6667, 0.2312], ["Si", 0.8333, 0.1667, 0.2312], ["C", 0.1667, 0.6667, 0.2457], ["C", 0.3333, 0.0, 0.2457], ["C", 0.1667, 0.1667, 0.2457], ["C", 0.3333, 0.5, 0.2457], ["C", 0.5, 0.8333, 0.2457], ["C", 0.5, 0.3333, 0.2457], ["C", 0.6667, 0.6667, 0.2457], ["C", 0.8333, 0.0, 0.2457], ["C", 0.6667, 0.1667, 0.2457], ["C", 0.8333, 0.5, 0.2457], ["C", 0.0, 0.8333, 0.2457], ["C", 0.0, 0.3333, 0.2457], ["H", 0.1667, 0.6667, 0.2703], ["H", 0.3333, 0.0, 0.2703], ["H", 0.1667, 0.1667, 0.2703], ["H", 0.3333, 0.5, 0.2703], ["H", 0.5, 0.8333, 0.2703], ["H", 0.5, 0.3333, 0.2703], ["H", 0.6667, 0.6667, 0.2703], ["H", 0.8333, 0.0, 0.2703], ["H", 0.6667, 0.1667, 0.2703], ["H", 0.8333, 0.5, 0.2703], ["H", 0.0, 0.8333, 0.2703], ["H", 0.0, 0.3333, 0.2703], ["Zr", 0.814, 0.4731, 0.6968], ["O", 0.683, 0.331, 0.9613], ["O", 0.6883, 0.5283, 0.7219], ["O", 0.8275, 0.8542, 0.7202], ["O", 0.9333, 0.5381, 0.7856], ["O", 0.662, 0.6678, 0.8458], ["O", 0.4065, 0.3137, 0.7084], ["O", 0.2623, 0.0698, 0.8946], ["O", 0.3432, 0.1637, 0.9627], ["O", 0.1584, 0.345, 0.9607], ["Zr", 0.6461, 0.4786, 0.9315], ["Zr", 0.339, 0.6293, 0.7615], ["Zr", 0.8311, 0.6665, 0.8728], ["O", 0.3407, 0.4294, 0.7517], ["O", 0.321, 0.0204, 0.7214], ["O", 0.1717, 0.5084, 0.7239], ["O", 0.948, 0.0356, 0.8945], ["O", 0.6581, 0.8272, 0.9616], ["O", 0.8712, 0.7652, 0.795], ["Zr", 0.1906, 0.6976, 0.6978], ["O", 0.6512, 0.326, 0.6676], ["Zr", 0.6622, 0.6822, 0.6982], ["O", 0.3295, 0.7892, 0.7337], ["O", 0.9659, 0.3154, 0.8352], ["O", 0.4836, 0.645, 0.7205], ["Ta", 0.6924, 0.1525, 0.7471], ["Ta", 0.6635, 0.7076, 0.8024], ["O", 0.7104, 0.0312, 0.7204], ["Zr", 0.3152, 0.4444, 0.7006], ["O", 0.8372, 0.6571, 0.9613], ["Zr", 0.316, 0.9418, 0.7661], ["Zr", 0.1248, 0.2961, 0.8161], ["O", 0.4569, 0.6755, 0.8992], ["O", 0.3084, 0.6423, 0.6686], ["O", 0.1757, 0.8424, 0.9607], ["O", 0.218, 0.7331, 0.7856], ["O", 0.0043, 0.1249, 0.7267], ["O", 0.9902, 0.8216, 0.9061], ["O", 0.993, 0.0057, 0.6662], ["Zr", 0.3629, 0.0433, 0.9308], ["O", 0.9928, 0.5175, 0.6679], ["O", 0.8261, 0.1629, 0.9651], ["Zr", 0.9417, 0.956, 0.7634], ["O", 0.3678, 0.8688, 0.9128], ["Ta", 0.8753, 0.0336, 0.6955], ["Zr", 0.0485, 0.755, 0.8063], ["O", 0.6926, 0.8467, 0.6675], ["O", 0.1254, 0.5944, 0.9087], ["O", 0.8437, 0.1575, 0.667], ["O", 0.5376, 0.0337, 0.7715], ["O", 0.6748, 0.9785, 0.9164], ["O", 0.8361, 0.2743, 0.7775], ["O", 0.3534, 0.6814, 0.9617], ["O", 0.3534, 0.3859, 0.8306], ["Zr", 0.0973, 0.4059, 0.9221], ["O", 0.103, 0.899, 0.7682], ["O", 0.5194, 0.497, 0.9622], ["O", 0.1595, 0.1371, 0.8424], ["O", 0.2245, 0.3936, 0.8899], ["O", 0.5607, 0.1825, 0.9132], ["O", 0.8644, 0.3361, 0.723], ["O", 0.1413, 0.4509, 0.7819], ["Zr", 0.8354, 0.8879, 0.9291], ["O", 0.8826, 0.2849, 0.9097], ["O", 0.8098, 0.6422, 0.6682], ["O", 0.3976, 0.2016, 0.7778], ["O", 0.9781, 0.9824, 0.9623], ["Ta", 0.7158, 0.1676, 0.9312], ["O", 0.174, 0.8252, 0.6669], ["O", 0.0011, 0.6102, 0.7259], ["Ta", 0.441, 0.1508, 0.6932], ["O", 0.4741, 0.6835, 0.7965], ["O", 0.6157, 0.5338, 0.7831], ["Ta", 0.0869, 0.007, 0.875], ["Zr", 0.4218, 0.4994, 0.872], ["O", 0.5243, 0.419, 0.8929], ["O", 0.8922, 0.5656, 0.8411], ["O", 0.0087, 0.8383, 0.8488], ["Zr", 0.8239, 0.3724, 0.8208], ["O", 0.5965, 0.2448, 0.7275], ["O", 0.1782, 0.3339, 0.667], ["O", 0.5146, 0.0063, 0.962], ["O", 0.284, 0.9773, 0.8157], ["Ta", 0.4815, 0.8031, 0.9297], ["Zr", 0.0227, 0.6678, 0.9328], ["Zr", 0.4985, 0.3827, 0.7514], ["O", 0.712, 0.6911, 0.9099], ["Ta", 0.0009, 0.4604, 0.7537], ["O", 0.6077, 0.27, 0.8278], ["Zr", 0.3907, 0.1897, 0.8227], ["O", 0.4888, 0.0295, 0.6679], ["O", 0.0362, 0.1343, 0.789], ["O", 0.4958, 0.5245, 0.6672], ["O", 0.3153, 0.1503, 0.6633], ["O", 0.0064, 0.5055, 0.9621], ["O", 0.7429, 0.8914, 0.7812], ["O", 0.8346, 0.5334, 0.9062]]}, "definitions": "The barrier for holes is the channel's valence edge less the insulator's, and that for electrons is the insulator's conduction edge less the channel's. By our own rule, the glass's valence edge passes over one filled level for every 20 anions, which in oxides usually puts it 0.2 to 0.7 eV under the highest, and with nitrogen can put it further. Its conduction edge passes over up to as many empty levels that are spread over fewer than ten atoms.", "run_times": ["r²SCAN and HSE06 on the channel's crystal (8 atoms): 8 s on 16 vCPUs (Intel Xeon).", "melt, quench and vibrations of the glass with PET-MAD, 6 runs (104 atoms): 2,234 to 3,612 s each on 4 vCPUs (AMD EPYC).", "r²SCAN relaxation of the glass in the DFT code, 6 runs (104 atoms): 154 to 640 s each on 16 vCPUs (AMD EPYC, Intel Xeon).", "levels of the glass in the DFT code, once with HSE06 and twice with dielectric-dependent PBE0, 6 runs (104 atoms): 223 to 588 s each on 16 vCPUs (AMD EPYC, Intel Xeon).", "melt and quench of the insulator on the channel with PET-MAD, 10 runs (265 atoms): 1,071 to 1,588 s each on 16 vCPUs (AMD EPYC, Intel Xeon).", "r²SCAN relaxation of the stack in the DFT code, 10 runs (361 atoms): 168 to 583 s each on 16 vCPUs (Intel Xeon)."]}